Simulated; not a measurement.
{"formula": "C8H6Br2HgN4", "space_group": "P2_1/c", "property": "refractive index and optical absorption", "method": {"name": "r²SCAN+rVV10 by independent particles, moved to HSE06's gap, without excitons, local fields, phonons or spin–orbit coupling", "program": "dft", "known_error": "In our tests on 54 crystals with direct gaps over 1.2 eV, it missed the refractive index measured below the gap by 3% on average, while Abbe numbers were about a quarter too high, and absorption near the edge was often only half the measured."}, "notes": ["Local fields would lower the index and the absorption most for light polarised perpendicular to its chains. If p, d or f levels of Hg form a band edge, spin–orbit coupling mixes them, which can brighten a weak or forbidden transition, though not one that parity forbids, and can shrink the spread between polarisations.", "The onsets share the error of HSE06's gap. In our tests on 150 semiconductors to which it gave 1 to 4 eV, HSE06 missed the measured gap by 0.3 eV on average, and was up to about 1 eV too narrow in ionic ones.", "The remaining notes are on the crystal's structure and ground state.", "The gap in r²SCAN+rVV10 is typically 20 to 30% too narrow, by our tests."], "values": {"refractive_index_at_long_wavelengths": 1.92, "electronic_permittivity": 3.69, "refractive_index_at_589_nm": 1.99, "refractive_index_at_589_nm_by_polarisation": {"along b": 1.86, "at 39° from c": 1.91, "at 43° from a": 2.2}, "birefringence_at_long_wavelengths": 0.279, "birefringence_at_589_nm": 0.337, "abbe_number": 16, "onset_of_direct_absorption_at_1_per_μm_eV": 3.36, "onset_above_band_gap_eV": 0.22, "onset_of_direct_absorption_at_10_per_μm_eV": 4.29, "direct_absorption_at_589_nm_per_μm": 0, "efficiency_of_an_ideal_solar_cell_0.5_μm_thick_by_direct_absorption_percent": 1.9}, "structure": {"cell": {"a": 10.716, "b": 3.947, "c": 12.744, "beta": 93.95}, "sites": [["Hg", "2a", 0, 0, 0], ["C", "4e", 0.2466, 0.2096, 0.3494], ["C", "4e", 0.3239, 0.0001, 0.9944], ["C", "4e", 0.3682, 0.1531, 0.3212], ["C", "4e", 0.4457, 0.0623, 0.967], ["N", "4e", 0.2255, 0.1133, 0.9354], ["N", "4e", 0.4674, 0.2341, 0.8793], ["H", "4e", 0.166, 0.1108, 0.3031], ["H", "4e", 0.3057, 0.6453, 0.5639], ["H", "4e", 0.3858, 0.0124, 0.2504], ["Br", "4e", 0.0906, 0.5978, 0.1413]], "relaxed_in": "r²SCAN+rVV10", "starting_structure": "a measured one from the Crystallography Open Database"}, "ground_state": {"method": "r²SCAN+rVV10", "program": "dft", "energy_above_hull_meV_per_atom": 273, "magnetic_order": "none"}, "notes_on_the_results": {"notes": ["Every transition is moved up by 0.95 eV, which makes the least direct gap 3.17 eV, as in HSE06. The band gap in HSE06 is 3.14 eV, and without phonons nothing is absorbed between the two.", "The transition across r²SCAN+rVV10's least direct gap, at Γ, is weak: its Kane energy 2|p|²/m is 0.11 eV, as a mean over polarisations. That is summed over the 2 transitions within about 0.03 eV of the lowest. The first transition at that point whose mean Kane energy is 1 eV or more lies 1.30 eV higher.", "Some polarisation reaches 1 per μm at 3.22 eV, and at 3.68 eV all of them do, a spread of 0.46 eV. The first polarisation lies at 40° from c and the last at 32° from a, 86° apart.", "Up to 10 eV, the mean ε₂, smoothed, has 6 peaks, of which the lowest in energy and the most prominent are 5.9 at 4.5 eV, 3.1 at 5.6 eV, 3.8 at 6.4 eV and 3.8 at 7.9 eV.", "Sunlight (AM1.5G) offers 1.2 mA/cm² above the band gap of 3.14 eV, of which a film 500 nm thick on a mirror, with no reflection at its front, absorbs 0.7. With only the radiative loss of a perfect absorber with that gap, a film's efficiency would be 1.9%.", "Spin–orbit coupling, which is left out, narrows the band gap by 0.05 eV, but hardly changes the least direct one.", "The remaining notes are on the crystal's structure and ground state.", "Its volume ends 5% smaller than in the measured structure from which it began. The calculation leaves out thermal and zero-point expansion."]}, "run_times": {"this_property": ["HSE06 single point with band energies (42 atoms, 24 k-points, bands at 5 k-points): 49 s on 32 vCPUs (AMD EPYC).", "r²SCAN+rVV10 single point with independent-particle optics, 2 runs (42 atoms, 36 k-points): 29 s (1 k-point for the optics, 58 empty bands) and 7.8 min (119 empty bands) on 16 vCPUs (AMD EPYC).", "Together these used 2.7 vCPU-hours."]}}